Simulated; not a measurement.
{"formula": "CuAlTeSe", "space_group": "Cc", "property": "surface energy and band edges", "of": {"face": "(1 1 -1)", "terminations": ["Se, with Al at 0.52 Å beneath it as cut", "Cu, with Se at 0.66 Å and Cu at 1.16 Å beneath it as cut"]}, "method": {"name": "r²SCAN on a slab, with HSE06 for the band edges that are marked so", "program": "dft", "known_error": "In our tests on ten faces, ionisation energies were on average 0.4 eV off in HSE06 and 0.8 in r²SCAN, and up to 1.1 and 1.7 too low (MgO), and seven faces' affinities 0.3 and 0.4 eV off on average, and up to 0.9 and 1.2; the surface energy is untested."}, "notes": ["The cut breaks 5.3 Cu–Se (2.43 to 2.44 Å), 2.7 Al–Se (2.42 Å) and 2.7 Cu–Te (2.58 Å) bonds per nm², for the two new faces together.", "The slab's two sides differ, so its energy and stress are their means, and any pair of numbers is in the order of the terminations.", "The slab is bare and stoichiometric. A learned potential (PET-OMat) chose its cut and starting positions, from which r²SCAN relaxed it, with its middle held. A reconstruction may have been missed.", "The values leave out spin–orbit coupling.", "The remaining notes are on the crystal's structure and ground state.", "r²SCAN puts Cu's and Ag's filled d levels too high, so such a compound's gap is typically 0.6 to 1.1 eV too narrow, and can close."], "caution": "Some of these results are doubtful; see the notes after them.", "structure": {"cell": {"a": 8.228, "b": 8.225, "c": 7.037, "beta": 124.99}, "sites": [["Cu", "4a", 0, 0.1375, 0], ["Al", "4a", 0.0245, 0.3869, 0.499], ["Te", "4a", 0.1355, 0.1218, 0.7498], ["Se", "4a", 0.1385, 0.3758, 0.2491]], "relaxed_in": "r²SCAN", "starting_structure": "a calculated one from the Open Quantum Materials Database", "slab": {"atoms": 32, "thickness_A": 20.7, "surface_cell": {"a": 5.82, "b": 7.08, "gamma": 113.8}}}, "values": {"mean_surface_energy_J_per_m2": 0.45, "ionisation_energy_eV": [5.09, 5.04], "electron_affinity_eV": [3.58, 3.53], "ionisation_energy_hse06_eV": [5.61, 5.55], "electron_affinity_hse06_eV": [3.44, 3.38], "mean_tensile_surface_stress_averaged_over_directions_N_per_m": -0.3, "outer_atoms_move_out_from_slab_middle_A": [{"Se": -0.1}, {"Cu": -1.03}]}, "ground_state": {"method": "r²SCAN", "program": "dft", "energy_above_hull_meV_per_atom": 16, "magnetic_order": "none"}, "notes_on_the_results": {"notes": ["Relaxing forms new Cu–Cu bonds of 2.66 Å.", "It moves Cu atoms by up to 1.3 Å, so the values are of a face that has rearranged, and may no longer end as it was cut.", "Another cut of this face gives 0.44 J/m², as the mean of its two sides."]}, "run_times": {"this_property": ["The learned potential PET-OMat, first guess at the structure, which DFT may not use (8 atoms): 12 s on 4 vCPUs (AMD EPYC).", "The learned potential PET-OMat, screening and relaxations of candidate slabs, 3 runs (at most 128 atoms): from 52 s (1 face) to 3.5 min (14 faces) on 16 vCPUs (Intel Xeon), summing to 5.3 min.", "r²SCAN relaxation in a fixed cell, 12 runs (9 k-points, cell with vacuum): from 25 s (24 atoms, 5 steps) to 58 s (40 atoms, 5 steps) on 16 vCPUs (AMD EPYC), summing to 7.0 min.", "r²SCAN single point, 11 runs: from 13 s (8 atoms, 54 k-points) to 58 s (24 atoms, 9 k-points, cell with vacuum) on 4 vCPUs (AMD EPYC), summing to 5.8 min.", "r²SCAN single point, 14 runs (cell with vacuum): from 20 s (24 atoms, 12 k-points) to 62 s (32 atoms, 12 k-points) on 16 vCPUs (AMD EPYC), summing to 6.3 min.", "r²SCAN single point with band energies, 6 runs (cell with vacuum): from 56 s to 72 s (both of those: 32 atoms, 12 k-points, bands at 29 k-points) on 16 vCPUs (AMD EPYC), summing to 6.5 min.", "r²SCAN single point with band energies, 2 runs (8 atoms, bands at 1 k-point): 8 s (36 k-points) and 10 s (60 k-points) on 4 vCPUs (AMD EPYC).", "HSE06 single point with band energies (8 atoms, 60 k-points, bands at 3 k-points): 35 s on 16 vCPUs (AMD EPYC).", "HSE06 single point, 6 runs (24 atoms, cell with vacuum): from 5.1 min (4 k-points) to 12 min (6 k-points) on 16 vCPUs (AMD EPYC), summing to 46 min.", "Together these used 20 vCPU-hours.", "These runs were for 6 cuts of its faces together."]}}